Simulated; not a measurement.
{"formula": "CdCl2", "space_group": "R-3m", "property": "the optical frequencies, with the atoms that move in each", "method": {"name": "lattice dynamics at Γ, starting from the crystal as relaxed in HSE06+D3", "program": "our DFT code", "run_in": "HSE06+D3", "as_run": ["Our DFT code calculated the vibrations at Γ by perturbation theory in HSE06+D3, for the relaxed crystal."], "in_general": "The harmonic frequencies at the zone centre of the primitive cell are calculated in the ground state's own method and magnetic order, for a metal or an insulator. They leave out the longitudinal shift, anharmonicity and the rest of the zone, so they can't show that a crystal is stable. Against 15 or more crystals' measurements, r²SCAN's and HSE06's highest frequency was typically 2 or 3% off, more if soft. Our DFT code gives the force constants, or VASP the forces on displaced atoms, from which our own scripts take them. The scripts impose the crystal's symmetry and the acoustic sum rule, and find the modes."}, "notes": ["Our DFT code calculated the vibrations at Γ by perturbation theory in HSE06+D3, for the relaxed crystal."], "structure": {"cell": {"a": 3.834, "c": 17.233}, "sites": [["Cd", "3a", 0, 0, 0], ["Cl", "6c", 0, 0, 0.2509]], "relaxed_in": "HSE06+D3", "starting_structure": "a measured one from the Crystallography Open Database"}, "values": {"lowest_optical_vibration_at_Γ_in_cm⁻¹": 134, "highest_vibration_at_Γ_without_the_longitudinal_shift_in_cm⁻¹": 236}, "notes_on_the_results": {"notes": ["Optical vibrations at Γ in cm⁻¹, each with the element that has the largest share of its kinetic energy: 134 (×2, 100% Cl), 155 (×2, 61% Cl), 205 (61% Cl), 236 (100% Cl). In a polar crystal these are the transverse frequencies.", "Each element's frequency in cm⁻¹, if one of its atoms moved in every primitive cell, all in step, with the other atoms held, as a root mean square over sites and directions: Cd 108 and Cl 156. That leaves out the forces between an atom and its own copies, the nearest 3.8 Å away, so an atom that moved alone could be far faster. The root mean square of all the frequencies at Γ, with the three acoustic ones as zero, is 142 cm⁻¹."]}, "run_times": {"this_calculation": ["Our DFT code, HSE06+D3 DFPT Γ-point phonons with their ground state (3 atoms, 196 k-points): 1.9 min on 16 vCPUs (AMD EPYC)."]}}